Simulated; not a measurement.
{"formula": "Pb5V3O12F", "space_group": "P6_3/m", "property": "band gap", "method": {"name": "HSE06, without phonons or spin–orbit coupling, but for the values that name the coupling", "program": "dft"}, "notes": ["HSE06's band edges were sought on its k-mesh, at points where the ground state's bands lie at or near their edges, and where its own levels pointed to a narrower gap. So a place that symmetry doesn't fix is usually taken from those bands, and is only rough.", "The change that spin–orbit coupling makes to the gap is from HSE06 made self-consistent with it.", "HSE06's band edges weren't searched for again with the coupling, so its gap with that may really be narrower.", "In our tests on five halides of Tl or Pb, HSE06's gap with the coupling was 0.4 to 1.0 eV narrower than the measured one.", "Coordinates of k are in the reciprocal axes of the conventional cell."], "caution": "The crystal's structure or ground state is in some doubt; see the notes after the results.", "structure": {"cell": {"a": 10.194, "c": 7.431}, "sites": [["Pb", "4f", "1/3", "2/3", 0.0091], ["Pb", "6h", 0.2487, 0.0088, 0.25], ["V", "6h", 0.4024, 0.3753, 0.25], ["O", "6h", 0.1662, 0.6724, 0.25], ["O", "6h", 0.5229, 0.1202, 0.25], ["O", "12i", 0.0882, 0.3455, 0.568], ["F", "2a", 0, 0, 0.25]], "relaxed_in": "r²SCAN", "starting_structure": "a calculated one from the Materials Cloud three-dimensional crystals database, as copied in the data set Massive Atomic Diversity"}, "values": {"band_gap_eV": 4.05, "gap_type": "indirect", "valence_top_at": "A", "conduction_bottom_at": "K", "least_direct_gap_eV": 4.25, "least_direct_gap_at": "near k = (0, 0, 0.31)", "band_gap_with_spin_orbit_eV": 3.88, "least_direct_gap_with_spin_orbit_eV": 4.09}, "ground_state": {"method": "r²SCAN", "program": "dft", "energy_above_hull_meV_per_atom": 0, "band_gap_eV": 3.16, "band_gap_with_spin_orbit_eV": 3.03, "magnetic_order": "none"}, "notes_on_the_results": {"notes": ["The remaining notes are on the crystal's structure and ground state.", "The ground state's band edges weren't searched for again with spin–orbit coupling, so its gap with that may be too wide."], "on_the_method": {"known_error": "In our tests on 35 oxides of early transition metals to which it gave over 4 eV, HSE06's gap was always wider than the measured one, mostly an edge of absorption, by 1.0 eV on average."}}, "run_times": {"this_property": ["HSE06 single point with band energies, 2 runs (42 atoms, 12 k-points): 48 s (bands at 4 k-points) and 70 s (bands at 6 k-points) on 16 vCPUs (AMD EPYC).", "HSE06+SOC single point with band energies (42 atoms, 12 k-points, bands at 4 k-points): 6.1 min on 32 vCPUs (AMD EPYC).", "Together these used 3.8 vCPU-hours."]}}